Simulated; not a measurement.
{"formula": "Rh2(C2H4ON)4(PF6)·2H2O", "space_group": "P-1", "property": "a calculation that gave no result", "of": {"calculation": "magnetocrystalline anisotropy", "settings": {"functional": "r2SCAN", "self-consistent": false}}, "method": {"name": "magnetocrystalline anisotropy, for the crystal as relaxed in r²SCAN+rVV10", "program": "dft"}, "notes": ["The remaining notes are on the crystal's structure and ground state.", "r²SCAN+rVV10 can choose the wrong magnetic order, or give one to a crystal that really has none."], "caution": "The crystal's structure or ground state is in some doubt; see the notes after the results.", "structure": {"cell": {"a": 6.549, "b": 7.623, "c": 9.476, "alpha": 91.48, "beta": 92.31, "gamma": 110.44}, "sites": [["N", "2i", 0.1103, 0.6566, 0.7092], ["N", "2i", 0.3119, 0.5843, 0.3856], ["H", "2i", 0.1077, 0.7497, 0.7868], ["H", "2i", 0.1958, 0.045, 0.4169], ["H", "2i", 0.2108, 0.165, 0.2872], ["H", "2i", 0.2463, 0.4722, 0.9502], ["H", "2i", 0.3792, 0.7172, 0.9328], ["H", "2i", 0.3729, 0.153, 0.7176], ["H", "2i", 0.4478, 0.5623, 0.3526], ["H", "2i", 0.4261, 0.9266, 0.2048], ["H", "2i", 0.4394, 0.97, 0.6329], ["H", "2i", 0.5009, 0.5552, 0.8732], ["Rh", "2i", 0.0749, 0.3824, 0.4672], ["C", "2i", 0.231, 0.5563, 0.7413], ["C", "2i", 0.3189, 0.7573, 0.3793], ["C", "2i", 0.3477, 0.5792, 0.883], ["C", "2i", 0.4957, 0.8984, 0.3049], ["P", "1a", 0, 0, 0], ["O", "2i", 0.1715, 0.8111, 0.4334], ["O", "2i", 0.2331, 0.1757, 0.3891], ["O", "2i", 0.2506, 0.4312, 0.6551], ["F", "2i", 0.015, 0.1214, 0.8622], ["F", "2i", 0.1428, 0.1894, 0.0936], ["F", "2i", 0.2218, 0.9662, 0.9616]], "relaxed_in": "r²SCAN+rVV10", "starting_structure": "a measured one from the Crystallography Open Database"}, "ground_state": {"method": "r²SCAN+rVV10", "program": "dft", "energy_above_hull_meV_per_atom": 139, "magnetic_order": "ferromagnetic", "kind_of_order_is_decided_in_this_method": false}, "notes_on_the_results": {"notes": ["The anisotropy is not settled, since second variation couldn't be solved, and self-consistent runs alone aren't made for an order of so low a symmetry. The finest k-mesh has 48 points, with a smearing of 0.05 eV.", "The remaining notes are on the crystal's structure and ground state.", "The magnetic order is undecided, since the lowest states are too close to rank with confidence.", "Where a spin is spread over several atoms, as here, the gap in r²SCAN+rVV10 was typically about half of HSE06's in our tests."]}, "run_times": {"this_calculation": ["r²SCAN single point with force-theorem magnetic anisotropy, stopped by an error (47 atoms, 48 k-points, spin-polarised): 90 s on 16 vCPUs (AMD EPYC).", "r²SCAN single point (47 atoms, 48 k-points, spin-polarised): 35 s on 16 vCPUs (AMD EPYC).", "pymatgen, Ewald sums of magnetic dipoles: 1 s on 4 vCPUs (Intel Xeon).", "Together these used 33 vCPU-minutes."]}}